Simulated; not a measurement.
{"formula": "MnSe2", "space_group": "P-3m1", "property": "magnetic moments under pressure", "method": {"name": "r²SCAN+rVV10, from cells of slightly less and more volume with the shape and atoms relaxed, at 0 K", "program": "dft", "known_error": "In our tests of r²SCAN on three strongly magnetic metals, the net moment's fall with pressure was within 12% of the measured one in two of them, but three times too small in YFe₂, and in 29 crystals whose d ln m/d ln V was 1 or more, another meta-GGA found no magnetic order in half, and typically differed by a factor of two in the rest."}, "notes": ["Its molecules, chains or layers are only weakly bound to one another, so the modulus, and any slope per GPa, is rough.", "The remaining notes are on the crystal's structure and ground state.", "Without a U, r²SCAN+rVV10 can turn an insulating sulfide or selenide with moments into a metal, as r²SCAN did GaV₄S₈ in our tests, though most such metals had no gap in HSE06 either.", "r²SCAN+rVV10 can give a metal moments that are too large, or that the real one lacks, and can choose the wrong order.", "r²SCAN's large moments on Mn made several metals' volumes over 5% too large in our tests."], "caution": "Some of these results are doubtful; see the notes after them.", "values": {"log_moment_slope_with_log_volume": 0.07, "hydrostatic_bulk_modulus_GPa": 30.0}, "measured": ["Measured on MnSe2 (Pa-3): bulk modulus 56.1 GPa (powder, synchrotron X-ray diffraction in a diamond-anvil cell)."], "structure": {"cell": {"a": 3.577, "c": 5.638}, "sites": [["Mn", "1a", 0, 0, 0], ["Se", "2d", "1/3", "2/3", 0.2456]], "relaxed_in": "r²SCAN+rVV10", "starting_structure": "a calculated one from the Open Quantum Materials Database"}, "ground_state": {"method": "r²SCAN+rVV10", "program": "dft", "energy_above_hull_meV_per_atom": 0, "magnetic_order": "ferromagnetic"}, "notes_on_the_results": {"notes": ["With 0.5% less and more volume (steps of 0.005 in ln V), and the shape and atoms relaxed, in the same magnetic order, the pressure changes by +0.157 and −0.143 GPa, which is a bulk modulus of 30.0 GPa. Each 1% of volume changes a by 0.07% and c by 0.86%.", "The integral of the spin density's size, which is 1.35 μB per atom, changes by −0.04% when squeezed and by +0.03% when stretched, so d ln m/d ln V is 0.07. The net moment changes by +0.0014 and −0.0015 μB per formula unit.", "The usual steps of 2%, with a looser tolerance on the forces, were set aside, since their pressures changed unevenly. That may be the crystal's own response, in which case these results hold only for small changes of volume, or it may be numerical, as where a run ends in a higher electronic state.", "Its elastic constants give a hydrostatic bulk modulus of 33.3 GPa instead, so the modulus and any slopes are rough.", "The three cells that give the values were all relaxed in the DFT code. The run times, inputs and messages also cover those of the larger steps."]}, "run_times": {"this_property": ["r²SCAN+rVV10 relaxation in a fixed cell, 7 runs (3 atoms, 3,600 k-points, spin-polarised): from 10 s (1 step) to 40 s (3 steps) on 16 vCPUs, summing to 2.2 min.", "r²SCAN+rVV10 relaxation in a fixed cell, 5 runs (3 atoms, 3,600 k-points, spin-polarised): from 28 s (2 steps) to 97 s (1 step) on 4 vCPUs (Intel Xeon), summing to 5.1 min.", "Together these used 55 vCPU-minutes."]}}